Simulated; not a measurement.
{"formula": "MoCrCoIr", "space_group": "Pmmm", "property": "electric field gradients and quadrupole couplings", "method": {"name": "r²SCAN", "program": "dft", "known_error": "These runs use the DFT code's usual PAW data, as the ground state did."}, "notes": ["The gradients are for atoms at rest. Vzz is the tensor's principal value of largest size. A coupling is the size of eQVzz/h, for the isotope's tabulated quadrupole moment Q (Stone, IAEA, INDC(NDS)-0833, 2021).", "Spin–orbit coupling is left out, which can move the gradients at and beside Ir. In our tests it moved some heavy elements' by next to nothing, and Bi's in Bi₂Se₃ by over half.", "The gradients are those of the magnetic state, whose order, uneven filling of the orbitals or slight distortion can give a site a gradient or an asymmetry that the structure's symmetry forbids. Where it makes a site's atoms differ, the largest is given. An NQR line leaves out the hyperfine field of that order, which would split it.", "The remaining notes are on the crystal's structure and ground state.", "r²SCAN puts the magnetic metals Cr, Fe and Co too low in energy beside many of their compounds, so one that has been made can seem unstable, most of all where that element is among its competing phases.", "r²SCAN can give a metal moments that are too large, or that the real one lacks, and can choose the wrong order."], "caution": "Some of these results are doubtful; see the notes after them.", "structure": {"cell": {"a": 3.686, "b": 3.816, "c": 3.765}, "sites": [["Mo", "1a", 0, 0, 0], ["Cr", "1d", 0.5, 0, 0.5], ["Co", "1f", 0.5, 0.5, 0], ["Ir", "1g", 0, 0.5, 0.5]], "relaxed_in": "r²SCAN", "starting_structure": "a calculated one from the Alexandria database"}, "values": {"sites": {"Mo": {"Vzz_1e21_V_per_m2": 1.42, "asymmetry": 0.53, "isotope": "95Mo", "quadrupole_coupling_size_MHz": 0.753, "highest_NQR_line_MHz": 0.215}, "Cr": {"Vzz_1e21_V_per_m2": -0.99, "asymmetry": 0.3, "isotope": "53Cr", "quadrupole_coupling_size_MHz": 3.6, "highest_NQR_line_MHz": 1.83}, "Co": {"Vzz_1e21_V_per_m2": -2.24, "asymmetry": 0.91, "isotope": "59Co", "quadrupole_coupling_size_MHz": 22.7, "highest_NQR_line_MHz": 4.44}, "Ir": {"Vzz_1e21_V_per_m2": 3.41, "asymmetry": 0.88, "Vzz_axis": "along a", "isotope": "191Ir", "quadrupole_coupling_size_MHz": 67.4, "highest_NQR_line_MHz": 37.8}}}, "ground_state": {"method": "r²SCAN", "program": "dft", "energy_above_hull_meV_per_atom": 151, "magnetic_order": "ferrimagnetic"}, "notes_on_the_results": {"notes": ["By Löwdin's projections in the DFT code, Ir's d orbitals hold 7.92 electrons, and dxy + dx²−y² − (dxz + dyz)/2 − dz² is −0.07, with z along the axis of Vzz. These counts move charge from anions to cations, so they compare only between sites with like neighbours, and to about 0.03 electron. A positive imbalance makes Vzz more positive, but uneven p orbitals, which aren't counted, often outweigh it.", "The gradient at Ir is less sure than the known error says.", "At Mo, Cr and Co, a coarser mesh of k-points may change the gradient by up to a quarter, or by 0.04 × 10²¹ V/m² where it is small.", "Where the asymmetry is near 1, Vzz's sign and axis say little."]}, "run_times": {"this_property": ["r²SCAN single point with electric field gradients (4 atoms, 18,522 k-points, spin-polarised): 2.4 min on 16 vCPUs (Intel Xeon).", "r²SCAN single point with electric field gradients on a coarser k-mesh as a check (4 atoms, 7,200 k-points, spin-polarised): 92 s on 16 vCPUs (Intel Xeon).", "r²SCAN single point (4 atoms, 4,050 k-points, spin-polarised): 1.7 min on 16 vCPUs (Intel Xeon).", "Together these used 89 vCPU-minutes."]}}